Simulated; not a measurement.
{"formula": "Cu3Al", "space_group": "Immm", "property": "plasma frequency and Fermi velocity", "method": {"name": "r²SCAN", "program": "The DFT code and BoltzTraP2 26.3.1", "known_error": "In our tests on 28 metals, its plasma frequencies missed the measured ones by 13% in the median and were mostly too high, most of all in the magnets Fe and FeSn, at 1.7 and 2.6 times the measured."}, "notes": ["BoltzTraP2 interpolated the bands from 1634 irreducible k-points. The sums over the Fermi surface are at 300 K, without spin–orbit coupling. The plasma frequency is Drude's, unscreened. All electrons are taken to have one mean free path λ, which isn't calculated. Correlations that make electrons heavier are left out."], "structure": {"cell": {"a": 3.586, "b": 3.634, "c": 7.397}, "sites": [["Cu", "2a", 0, 0, 0], ["Cu", "4j", 0.5, 0, 0.2498], ["Al", "2c", 0.5, 0.5, 0]], "relaxed_in": "r²SCAN", "starting_structure": "a calculated one from the Alexandria database"}, "values": {"plasma_frequency_eV": 8.58, "rms_fermi_velocity_1e5_m_per_s": 10.6, "resistivity_times_mean_free_path_1e-16_ohm_m2": 7.4, "lowest_plasma_frequency_eV": 8.16, "highest_plasma_frequency_eV": 8.83, "resistivity_times_mean_free_path_along_best_axis_1e-16_ohm_m2": 7.2, "resistivity_times_mean_free_path_along_worst_axis_1e-16_ohm_m2": 7.64}, "ground_state": {"method": "r²SCAN", "program": "dft", "energy_above_hull_meV_per_atom": 2, "magnetic_order": "none"}, "notes_on_the_results": {"notes": ["The plasma frequency is 8.83 eV along a, 8.74 along b and 8.16 along c, with a root mean square of 8.58. On their own k-mesh, these sums have 0.30 states per eV and atom at the Fermi level.", "The resistivity times λ is 7.20 × 10⁻¹⁶ Ω m² along a, 7.39 along b and 7.64 along c, with a harmonic mean of 7.40.", "The remaining notes are on the crystal's structure and ground state.", "The crystal's structure is within 0.1 Å of space group I4/mmm.", "The crystal's relaxation began in space group Imm2 with 4 atoms in the primitive cell, and ended within 0.03 Å of the higher symmetry of space group Immm."]}, "run_times": {"this_property": ["r²SCAN single point with band energies, 4 runs (4 atoms, 972 k-points): from 8 s (bands at 258 k-points) to 11 s (bands at 655 k-points) on 4 vCPUs (AMD EPYC), summing to 39 s.", "r²SCAN single point with band energies (4 atoms, 972 k-points, bands at 1,634 k-points): 12 s on 16 vCPUs (AMD EPYC).", "BoltzTraP2, band interpolation and Boltzmann transport, 3 runs (4 atoms, 3 bands): from 9 s (258 irreducible k-points) to 19 s (1,634 irreducible k-points) on 4 vCPUs (AMD EPYC), summing to 39 s.", "Together these used 8.4 vCPU-minutes."]}}